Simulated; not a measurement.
{"formula": "ZnBr2", "space_group": "I4_1/acd", "property": "point defect", "of": {"defect": "O on Br's site", "site": ["Br", "16d", 0, 0.25, 0.0042]}, "method": {"name": "DD-RSH-CAM supercell at one k-point, with the atoms held where r²SCAN+rVV10 left them after a search in PBEsol, and corrected for its size", "program": "VASP 6.6.1, with our DFT code for the band gap and the permittivities, and pydefect 0.10.1 for the correction", "known_error": "Four deep acceptors' levels were 0.4 to 1.2 eV deeper than measured."}, "notes": ["Only the nearest neighbours are listed, so longer bonds may be left out.", "The remaining notes are on the crystal's structure and ground state.", "The gap of a halide in r²SCAN+rVV10 is typically 25 to 35% too narrow, by our tests."], "caution": "Some of these results are doubtful; see the notes after them.", "values": {"host_band_gap_eV": 6.15, "stable_charges": [2, 1, 0, -1], "transition_levels": [{"charges": "+2/+1", "above_valence_band_eV": 0.15, "below_conduction_band_eV": 6.0}, {"charges": "+1/0", "above_valence_band_eV": 1.15, "below_conduction_band_eV": 5.0}, {"charges": "0/-1", "above_valence_band_eV": 3.55, "below_conduction_band_eV": 2.6}]}, "structure": {"origin_choice": 2, "cell": {"a": 11.204, "c": 21.837}, "sites": [["Zn", "32g", 0.1159, 0.1244, 0.3128], ["Br", "16d", 0, 0.25, 0.0042], ["Br", "16e", 0.2429, 0, 0.25], ["Br", "32g", 0.0082, -0.0015, 0.8755]], "relaxed_in": "r²SCAN+rVV10", "starting_structure": "a measured one from the Crystallography Open Database"}, "ground_state": {"method": "r²SCAN+rVV10", "program": "our DFT code", "energy_above_hull_meV_per_atom": 0, "magnetic_order": "none"}, "notes_on_the_results": {"notes": ["Charges from +3 to −1 were calculated, in a supercell of 48 atoms whose images lie 11.2 Å apart. There, at one mean-value k-point, away from Γ, VASP relaxed about 31 defect structures with PBEsol, and then, with r²SCAN+rVV10, the best at each charge that the defect held. A relaxation stops, often at its first step in the second functional, once it is predicted to gain under 4 meV more in the first or 8 meV in the second, and that gain is counted. One that runs out of steps may have up to 50 meV left. The size correction (after Kumagai and Oba) uses a static permittivity of 4.9 to 5.4 by axis. Of three sites it is on the one that is lowest at a charge of −1, by 0.02 and 0.03 eV in PBEsol. Its other charges were started only there, and on another site its levels may differ.", "VASP then ran DD-RSH-CAM on five of the defect's structures and on the perfect cell, with the atoms held. Those are the states that were stable in r²SCAN or might become so, and the hybrid hasn't tested any other charge. The valence-band top is the perfect cell's highest level, moved by r²SCAN's step from its k-point to the true top, and the gap of 6.2 eV is DD-RSH-CAM's by our DFT code. DD-RSH-CAM's share of exact exchange falls from 100% at short range to 29% at long range, which is the inverse of the crystal's electronic permittivity, and is half way between at 0.4 Å.", "As the Fermi level rises through the gap, the defect's charge goes from +2 to +1, then 0, then −1. (+2/+1) lies 0.15 eV above the valence-band top and 6.00 eV below the conduction-band bottom. (+1/0) lies 1.15 eV above the valence-band top and 5.00 eV below the conduction-band bottom. (0/−1) lies 3.55 eV above the valence-band top and 2.60 eV below the conduction-band bottom.", "Counting from the valence-band top, the study from r²SCAN+rVV10's energies, in HSE06's gap of 4.5 eV, has (+1/0) at 0.48 eV; (0/−1) at 1.90 eV. That puts (+1/0) 4.04 eV and (0/−1) 2.62 eV below HSE06's conduction-band bottom.", "At a charge of −1, it has 2 Zn at 1.82 Å, where Br had 2 Zn at 2.41 Å, and lies 0.3 Å off the site. At a charge of 0, with one unpaired electron and 94% of the atoms' spin on one O, it has 2 Zn at 1.90 Å, where Br had 2 Zn at 2.41 Å, and lies 0.6 Å off the site. At a charge of +1, it has 1 Br at 1.87 Å and 2 Zn at 1.96 Å, where Br had 2 Zn at 2.41 Å, and lies 0.8 Å off the site, and one Br atom has moved 3.0 Å towards the defect's site. At a charge of +2, with one unpaired electron and 89% of the atoms' spin on one O and one Br, it has 1 Br at 1.82 Å and 2 Zn at 2.01 to 2.06 Å, where Br had 2 Zn at 2.41 Å, and lies 0.8 Å off the site, and one Br atom has moved 3.1 Å towards the defect's site, and two Br have formed a bond of 2.87 Å.", "At a charge of +2, DD-RSH-CAM leaves a force of 2.8 eV/Å, net of any in the perfect cell, on an atom, so that state might gain up to some tenths of an eV by relaxing.", "Where this defect's charge is +3, +2 or +1, an atom has left its site, or a carrier lies some way off, so the defect has no clear centre. The size correction's point charge is then put at whichever of several places, among the defect's parts, makes the correction largest. One point charge describes so extended a defect only roughly, so those energies and their levels are less sure.", "At a charge of −1 at least one starting structure didn't settle, or rearranged the whole cell, and is left out. That near the valence-band top, and at so high a charge, (+2/+1) may not lie in the gap at all, given the error of the correction for the cell's size.", "In the study in r²SCAN, the last hole at a charge of +2 and +1 is bound hardly more deeply, if at all, than one that traps itself in the perfect crystal, which gains 0.34 eV with its self-interaction avoided. So it may belong or pass to the host, and those charges may not be stable.", "At positive charges the search also started with this O bonded to a neighbouring atom. The sites were compared without such starts, which only the reported one had. Where that left a charge with several likely forms, r²SCAN+rVV10 relaxed each, and chose among them. A lower form that none of the starts leads to isn't ruled out.", "Another form of this crystal is 1 meV per atom lower, so this one may be unstable to a distortion that this supercell can't hold."]}, "run_times": {"this_property": ["Our DFT code, r²SCAN DFPT permittivity and Born charges with their ground state (48 atoms, 2×2×2 k-mesh, further k-points of its own for the field's response): 49 s on 16 vCPUs (AMD EPYC).", "Our DFT code, RPA@r²SCAN dielectric matrix at one q-point with its ground state (48 atoms, 1 k-point, 5,718 empty bands, 100 eV screening cutoff): 32 min on 16 vCPUs (Intel Xeon).", "Our DFT code, DD-RSH-CAM single point (48 atoms, 9 k-points): 6.7 min on 32 vCPUs (Intel Xeon).", "Our DFT code, r²SCAN single point (48 atoms, 2×2×2 k-mesh): 24 s on 4 vCPUs (AMD EPYC).", "Our DFT code, r²SCAN single point (48 atoms, 32 k-points): 14 s on 16 vCPUs (AMD EPYC).", "Our DFT code, r²SCAN single point with band energies, 3 runs (48 atoms): from 7 s (2×2×2 k-mesh, bands at 3 k-points) to 24 s (2×2×2 k-mesh, bands at 20 k-points) on 16 vCPUs (AMD EPYC), summing to 40 s.", "Our DFT code, HSE06 single point (48 atoms, 9 k-points): 2.9 min on 32 vCPUs (Intel Xeon).", "Our DFT code, r²SCAN DFPT Γ-point phonons, permittivity and Born charges with their ground state (48 atoms, 2×2×2 k-mesh, further k-points of its own for the field's response): 82 s on 16 vCPUs (AMD EPYC).", "pydefect, finite-size charge corrections, 38 runs: 1 to 5 s each on 4 vCPUs, summing to 99 s.", "Its runs, timed or not, include those on the perfect crystal, and the semilocal search for the defect's structures."]}}